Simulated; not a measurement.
{"formula": "NiRhIr2", "space_group": "Pmm2", "property": "Mössbauer parameters", "of": {"nucleus": "193Ir"}, "method": {"name": "r²SCAN", "program": "dft", "known_error": "These runs use the DFT code's usual PAW data, as the ground state did."}, "notes": ["The hyperfine field rests on the calculated magnetic order, leaves out its orbital and dipolar parts, which can be as large, and isn't given as a value. It has hardly been tested at this nucleus, and may be several times off.", "Spin–orbit coupling is left out, which can move the gradients at and beside Ir. In our tests it moved some heavy elements' by next to nothing, and Bi's in Bi₂Se₃ by over half.", "The gradients are those of the magnetic state, whose order, uneven filling of the orbitals or slight distortion can give a site a gradient or an asymmetry that the structure's symmetry forbids."], "caution": "The crystal's structure or ground state is in some doubt; see the notes after the results.", "values": {"sites": {"Ir1": {"isomer_shift_mm_per_s": 0.54, "quadrupole_splitting_mm_per_s": 0.32, "Vzz_1e21_V_per_m2": 2.01, "asymmetry": 0.43, "Vzz_axis": "along a (towards a neighbouring Ir)", "contact_hyperfine_field_T": null}, "Ir2": {"isomer_shift_mm_per_s": 0.56, "quadrupole_splitting_mm_per_s": -0.88, "Vzz_1e21_V_per_m2": -5.18, "asymmetry": 0.8, "Vzz_axis": "along a (towards a neighbouring Ir)", "contact_hyperfine_field_T": null}}, "mean_isomer_shift_mm_per_s": 0.55}, "structure": {"cell": {"a": 2.69, "b": 3.732, "c": 5.283}, "sites": [["Ni", "1a", 0, 0, 0], ["Rh", "1d", 0.5, 0.5, 0.2446], ["Ir", "1a", 0, 0, 0.5045], ["Ir", "1d", 0.5, 0.5, 0.756]], "relaxed_in": "r²SCAN", "starting_structure": "a calculated one from the Alexandria database"}, "ground_state": {"method": "r²SCAN", "program": "dft", "energy_above_hull_meV_per_atom": 28, "magnetic_order": "antiferromagnetic", "kind_of_order_is_decided_in_this_method": false}, "notes_on_the_results": {"notes": ["The parameters are for atoms at rest. Velocities are for the γ ray of 73 keV. The splitting has the sign of eQVzz, for the ground level's tabulated quadrupole moment Q of +751 mb (Stone, IAEA, INDC(NDS)-0833, 2021). A site's number counts its element's sites in the structure's order.", "At Ir1 the calculation gives a contact hyperfine field of size 2.5 T.", "At Ir2 the calculation gives a contact hyperfine field of zero.", "By Löwdin's projections in the DFT code, Ir1's d orbitals hold 7.83 electrons, and dxy + dx²−y² − (dxz + dyz)/2 − dz² is +0.08, with z along the axis of Vzz; Ir2's d orbitals hold 7.88 electrons, and dxy + dx²−y² − (dxz + dyz)/2 − dz² is 0.00, with z along the axis of Vzz. These counts move charge from anions to cations, so they compare only between sites with like neighbours, and to about 0.03 electron. A positive imbalance makes Vzz more positive, but uneven p orbitals, which aren't counted, often outweigh it.", "The isomer shift is against Ir metal, from the density at the nucleus by a straight line that is fitted to the measured shifts of 7 sites. So few sites make the known error itself unsure, and five of them are complex ions, which we calculated in salts of our own choice.", "The remaining notes are on the crystal's structure and ground state.", "The magnetic order is undecided, since the lowest states are too close to rank with confidence. DFT often gives a metal weak moments that the real one lacks, so this one's may not be real."]}, "run_times": {"this_property": ["r²SCAN single point with electric field gradients (8 atoms, 3,630 k-points, spin-polarised): 75 s on 16 vCPUs (AMD EPYC).", "r²SCAN single point with electric field gradients on a coarser k-mesh as a check (8 atoms, 1,728 k-points, spin-polarised): 98 s on 16 vCPUs (Intel Xeon).", "r²SCAN single point (8 atoms, 1,944 k-points, spin-polarised): 3.0 min on 16 vCPUs (Intel Xeon).", "Together these used 94 vCPU-minutes."]}}